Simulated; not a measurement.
{"property": "hyperfine couplings of a paramagnetic defect, as ESR and ENDOR would see them", "host": "silicon", "formula": "Si", "defect": "Ag on a site of Si next to an interstitial H", "symbol": "Ag_Si–H_i", "charge": 1, "spin_S": "1/2", "method": "Every coupling is calculated by DFT, and not measured, in the plane-wave PAW program VASP 6.6.1 (a patched build), with the tensors as in Szász, Hornos, Marsman and Gali (Phys. Rev. B 88, 075202). Each is under its method's name: the screened hybrid HSE06; DD-PBE0, an unscreened hybrid with a share of 1/ε∞ = 0.089 of exact exchange (with ε∞ from HSE06 in our DFT code); the meta-GGA r²SCAN; or the GGA PBEsol. With less exact exchange a trapped carrier tends to spread further. The cell has 216 sites, on r²SCAN's lattice from our DFT code, with the Γ point alone, a cutoff of 400 eV and the PAW files Ag_sv_GW, H and Si_GW. The starting structure and the spin came from an earlier search over sites, shapes and spins, in r²SCAN and HSE06 in our DFT code. HSE06 relaxed it at that spin, aiming at forces under 0.05 eV/Å. Each method was then made self-consistent at that one structure and spin, from HSE06's orbitals. To show the one k-point's error, which is probably smaller in the hybrids, PBEsol was also run on a 2×2×2 Monkhorst–Pack mesh. The contact term includes VASP's perturbative term for the core's polarisation at Ag, which VASP finds with a GGA's potential in every method. It leaves out the frozen core's polarisation at Si. The calculation is scalar-relativistic, with no spin–orbit coupling, and so has no g shift and no orbital term. It has no vibrations either. Nuclear spins, moments and abundances are from EasySpin's table, after Stone (IAEA INDC(NDS)-0658 and 0650).", "lab_check": "For transition-metal guests' own nuclei, the method missed its check against 28 measured couplings: HSE06's median error in a coupling's size was 39%, with 8 within 30%. DD-PBE0's was 39%, r²SCAN's 51% and PBEsol's 48%. Even the 16 d³ and d⁵ ions of V to Fe, which have little orbital moment, were all too small in size in HSE06, by 30 to 57%. The 5 d⁷ and d⁸ ions of Co, Ni and Cu, whose orbital term is left out, were all too large, by 15 to 216%. For nuclei other than transition-metal guests' own, the method passed its check against 73 measured couplings of 45 centres: HSE06's median error in a coupling's size was 7%, with 65 within 30%. DD-PBE0's was 7%, r²SCAN's 10% and PBEsol's 19%. HSE06's median error in 16 measured quadrupole couplings' sizes was 8%, and 58 of 71 centres had the point group of their source's model. Signs weren't checked, and many of the measured values were read from abstracts or from others' tables. Another 8 measured centres have no finished calculation.", "known_error": "In tests in HSE06 on a few centres, the largest coupling of the atom with the most spin changed by up to 7% in a cell twice as large (5 centres, in SiC, AlN, Si₃N₄ and HfO₂), by up to 3% with a higher cutoff and finer grids (9 centres), and by under 1% when relaxed further (10). In the first two of those tests, weaker couplings changed by up to 11% and 6%. All of those were at the Γ point. For five more centres in smaller cells of InGaZnO₄, In₂O₃ and ZnO, three of them at a mean-value point, the higher cutoff and finer grids changed none by over 4%. In narrower gaps the spin reaches further, and the errors are larger: for Se⁺ in Si, in PBEsol, 512 sites on a mesh changed the nearest Si's coupling by about 20%, and a weaker one by over a factor of two. Each PAW file was tested on a few small radicals or free ions, against all-electron X2C in PySCF in the same functional, with the coupling's operator by our own code. Each isotope below has VASP's error in a for the worst test with s-like spin, and for the worst with pure p or d spin, whose a comes from polarisation alone, where there was such a test. Those errors are percentages of the all-electron HSE06 value, and a positive one lies on the side away from zero. With p or d spin, much of r²SCAN's and PBEsol's difference from HSE06 in a is this error in the core's treatment, so b and the atoms' spins compare the functionals more fairly. The field gradients weren't tested in that way. Quadrupole couplings of B, Zn, Ga, Ge and In may be somewhat off. Searching 61 defects again, with three times the random moves, found a lower state at 7 of their 183 stable charges (4%).", "definitions": "Couplings are for H = S·A·I, with the state's whole spin S, and include the sign of the isotope's magnetic moment. The isotropic part a is the contact term. The axial part b is half of the dipolar principal value of largest size, so an axial tensor has a + 2b along its axis and a − b across it. At g = 2, 28.0 MHz splits a line by 1 mT. Vzz is the electric field gradient's principal value of largest size, and η is |Vxx − Vyy|/|Vzz|. In the methods other than HSE06, b and Vzz are from the principal values whose axes lie nearest to HSE06's. An atom's spin is the net spin, in electrons, of all the space that is nearer to it than to any other atom, so a vacancy's is shared among its neighbours. The parts by angular momentum are those within its PAW sphere, which misses much of a diffuse orbital and can take in some of a neighbour's. Places are in Å from the defect's middle. They and the axes are in the Cartesian frame of the primitive cell below. A small v is a vacancy.", "notes": ["In PBEsol on the mesh a level is partly filled, or a filled one lies above an empty one, so there the state isn't a gapped ground state at this spin."], "structure_in_HSE06": {"in_words": "One Ag lies on a 4-fold site of Si, with 1 H at 1.77 Å and 4 Si at 2.40 to 2.77 Å. One H lies between the sites, with 1 Si at 1.55 Å and 1 Ag at 1.77 Å. Those two atoms are 1.77 Å apart.", "atoms_as_element_x_y_z_spin": ["Ag 0.64 0.61 0.02 0.13", "H -0.64 -0.61 -0.02 0.03", "Si -1.02 -1.13 1.39 0.02", "Si 2.16 1.92 1.33 0.10", "Si -2.31 -2.42 -0.05 0.00", "Si -0.83 1.92 -1.56 0.31", "Si 2.06 -0.88 -1.48 0.01", "Si -3.52 -0.91 -1.42 0.00", "Si -2.19 0.48 2.65 0.00"]}, "spin_on_all_atoms_by_element": {"HSE06": {"Ag": 0.13, "H": 0.03, "Si": 0.84}, "DD-PBE0": {"Ag": 0.12, "H": 0.03, "Si": 0.85}, "r²SCAN": {"Ag": 0.12, "H": 0.02, "Si": 0.85}, "PBEsol": {"Ag": 0.11, "H": 0.02, "Si": 0.87}, "PBEsol on the mesh": {"Ag": 0.12, "H": 0.03, "Si": 0.85}}, "isotopes": {"¹⁰⁷Ag": {"I": "1/2", "γ/2π_MHz/T": -1.731, "natural_abundance_percent": 51.839, "tests_on_radicals": {"with pure d spin": {"all_electron_a_in_HSE06_MHz": 108, "VASP's_error_percent": {"HSE06": 2}}, "with s-like spin": {"all_electron_a_in_HSE06_MHz": -1759, "VASP's_error_percent": {"HSE06": 1, "r²SCAN": 1, "PBEsol": 0}}, "VASP's_error_in_b_in_HSE06_percent": 1}}, "¹H": {"I": "1/2", "γ/2π_MHz/T": 42.577, "natural_abundance_percent": 99.9885, "tests_on_radicals": {"with s-like spin": {"all_electron_a_in_HSE06_MHz": 1440, "VASP's_error_percent": {"HSE06": 0, "r²SCAN": 1, "PBEsol": 0}}}}, "²⁹Si": {"I": "1/2", "γ/2π_MHz/T": -8.465, "natural_abundance_percent": 4.6832, "tests_on_radicals": {"with s-like spin": {"all_electron_a_in_HSE06_MHz": -416, "VASP's_error_percent": {"HSE06": 1, "r²SCAN": -5, "PBEsol": 2}}, "with pure p spin": {"all_electron_a_in_HSE06_MHz": -145, "VASP's_error_percent": {"HSE06": 3, "r²SCAN": -15, "PBEsol": 8}}, "VASP's_error_in_b_in_HSE06_percent": -1}}}, "about_the_shells": "No symmetry was imposed on the runs. The approximate point group has those of the crystal's operations that keep the nearby atoms within 0.07 Å (0.2 Å in a flexible network, if its bonds match), and the main spins and their couplings within 15%, in HSE06 or on a mesh if one was run. Spins and tensors are averaged over it, since the supercell and its k-point often have less symmetry than the defect. Where they split like nuclei by more than that, the group found is too low. A shell is the nuclei of one element that lie about as far from the defect's middle and whose principal values match within about 5% of the largest, by symmetry or by chance. Its values are their mean, and its place, neighbours and axis are those of one of them. Only the defect's own atoms, those with the most spin and the most strongly coupled are given, and none that lies nearly as close to the defect's image in the next cell. The values are for one frozen structure, whose spin can be gathered on fewer atoms than ESR finds. A real centre that hops or tunnels between like distortions shows their average, and one on another of the host's sites may differ.", "approximate_point_group": "C1", "shells": [{"nucleus": "¹⁰⁷Ag", "count": 1, "role": "the defect's own", "place_Å": "0.64 0.61 0.02", "from_the_nearest_atom_with_the_most_spin_Å": 2.52, "neighbours": "1 H at 1.77 Å and 4 Si at 2.40 to 2.77 Å", "spin_on_each_atom": {"HSE06": 0.132, "DD-PBE0": 0.122, "r²SCAN": 0.123, "PBEsol": 0.108, "PBEsol on the mesh": 0.123}, "spin_in_its_sphere_in_HSE06": {"s": -0.001, "p": 0.027, "d": 0.018}, "isotropic_a_MHz": {"HSE06": 10.9, "DD-PBE0": 10.2, "r²SCAN": 16.2, "PBEsol": 4.01, "PBEsol on the mesh": 5.34}, "core's_part_of_a_in_HSE06_MHz": 1.45, "axial_b_MHz": {"HSE06": -17.3, "DD-PBE0": -15.1, "r²SCAN": -15.6, "PBEsol": -12.7, "PBEsol on the mesh": -9.56}, "principal_values_in_HSE06_MHz": [31.5, 24.9, -23.7], "axis_of_b_in_HSE06": "0.66 -0.37 0.66"}, {"nucleus": "¹H", "count": 1, "role": "the defect's own", "place_Å": "-0.64 -0.61 -0.02", "from_the_nearest_atom_with_the_most_spin_Å": 2.97, "neighbours": "1 Si at 1.55 Å and 1 Ag at 1.77 Å", "spin_on_each_atom": {"HSE06": 0.026, "DD-PBE0": 0.025, "r²SCAN": 0.024, "PBEsol": 0.023, "PBEsol on the mesh": 0.025}, "spin_in_its_sphere_in_HSE06": {"s": -0.002, "p": 0.001}, "isotropic_a_MHz": {"HSE06": -9.61, "DD-PBE0": -7.1, "r²SCAN": -9.39, "PBEsol": -4.43, "PBEsol on the mesh": -3.53}, "axial_b_MHz": {"HSE06": 2.72, "DD-PBE0": 2.45, "r²SCAN": 2.49, "PBEsol": 2.14, "PBEsol on the mesh": 1.68}, "principal_values_in_HSE06_MHz": [-13.6, -11.1, -4.17], "axis_of_b_in_HSE06": "0.14 0.81 -0.57"}, {"nucleus": "²⁹Si", "count": 1, "role": "the one with the most spin in HSE06", "place_Å": "-0.83 1.92 -1.56", "neighbours": "3 Si at 2.32 to 2.35 Å and 1 Ag at 2.52 Å", "spin_on_each_atom": {"HSE06": 0.31, "DD-PBE0": 0.268, "r²SCAN": 0.282, "PBEsol": 0.214, "PBEsol on the mesh": 0.196}, "spin_in_its_sphere_in_HSE06": {"s": 0.014, "p": 0.124}, "isotropic_a_MHz": {"HSE06": -110, "DD-PBE0": -89.6, "r²SCAN": -112, "PBEsol": -75.7, "PBEsol on the mesh": -72.4}, "axial_b_MHz": {"HSE06": -40.2, "DD-PBE0": -34.8, "r²SCAN": -36.5, "PBEsol": -27.6, "PBEsol on the mesh": -24.7}, "principal_values_in_HSE06_MHz": [-190, -69.8, -69.6], "axis_of_b_in_HSE06": "0.59 -0.56 0.58"}, {"nucleus": "²⁹Si", "count": 1, "place_Å": "2.16 1.92 1.33", "from_the_nearest_atom_with_the_most_spin_Å": 4.16, "neighbours": "3 Si at 2.31 to 2.38 Å and 1 Ag at 2.40 Å", "spin_on_each_atom": {"HSE06": 0.096, "DD-PBE0": 0.086, "r²SCAN": 0.088, "PBEsol": 0.08, "PBEsol on the mesh": 0.076}, "spin_in_its_sphere_in_HSE06": {"s": 0.003, "p": 0.037, "d": 0.002}, "isotropic_a_MHz": {"HSE06": -21.9, "DD-PBE0": -18.4, "r²SCAN": -24.2, "PBEsol": -19.0, "PBEsol on the mesh": -19.3}, "axial_b_MHz": {"HSE06": -12.3, "DD-PBE0": -11.1, "r²SCAN": -11.3, "PBEsol": -10.1, "PBEsol on the mesh": -8.83}, "principal_values_in_HSE06_MHz": [-46.5, -10.0, -9.1], "axis_of_b_in_HSE06": "0.62 0.42 0.66"}, {"nucleus": "²⁹Si", "count": 1, "place_Å": "-3.52 1.83 -4.17", "from_the_nearest_atom_with_the_most_spin_Å": 3.75, "neighbours": "4 Si at 2.35 to 2.36 Å", "spin_on_each_atom": {"HSE06": 0.035, "DD-PBE0": 0.035, "r²SCAN": 0.035, "PBEsol": 0.033, "PBEsol on the mesh": 0.028}, "spin_in_its_sphere_in_HSE06": {"s": 0.002, "p": 0.014, "d": 0.001}, "isotropic_a_MHz": {"HSE06": -19.3, "DD-PBE0": -17.6, "r²SCAN": -22.8, "PBEsol": -17.0, "PBEsol on the mesh": -18.3}, "axial_b_MHz": {"HSE06": -5.0, "DD-PBE0": -4.86, "r²SCAN": -4.95, "PBEsol": -4.5, "PBEsol on the mesh": -3.43}, "principal_values_in_HSE06_MHz": [-29.3, -14.6, -14.0], "axis_of_b_in_HSE06": "0.61 -0.51 0.61"}, {"nucleus": "²⁹Si", "count": 1, "place_Å": "-3.50 4.56 -1.45", "from_the_nearest_atom_with_the_most_spin_Å": 3.76, "neighbours": "4 Si at 2.36 to 2.37 Å", "spin_on_each_atom": {"HSE06": 0.033, "DD-PBE0": 0.031, "r²SCAN": 0.032, "PBEsol": 0.028, "PBEsol on the mesh": 0.027}, "spin_in_its_sphere_in_HSE06": {"s": 0.002, "p": 0.013, "d": 0.001}, "isotropic_a_MHz": {"HSE06": -18.7, "DD-PBE0": -16.8, "r²SCAN": -21.4, "PBEsol": -15.6, "PBEsol on the mesh": -19.1}, "axial_b_MHz": {"HSE06": -4.63, "DD-PBE0": -4.38, "r²SCAN": -4.51, "PBEsol": -3.86, "PBEsol on the mesh": -3.44}, "principal_values_in_HSE06_MHz": [-28.0, -14.4, -13.8], "axis_of_b_in_HSE06": "0.59 -0.58 0.56"}, {"nucleus": "²⁹Si", "count": 1, "place_Å": "-0.78 4.58 -4.20", "from_the_nearest_atom_with_the_most_spin_Å": 3.74, "neighbours": "4 Si at 2.35 to 2.36 Å", "spin_on_each_atom": {"HSE06": 0.031, "DD-PBE0": 0.03, "r²SCAN": 0.031, "PBEsol": 0.028, "PBEsol on the mesh": 0.024}, "spin_in_its_sphere_in_HSE06": {"s": 0.002, "p": 0.013, "d": 0.001}, "isotropic_a_MHz": {"HSE06": -16.3, "DD-PBE0": -14.5, "r²SCAN": -19.0, "PBEsol": -13.6, "PBEsol on the mesh": -14.9}, "axial_b_MHz": {"HSE06": -4.42, "DD-PBE0": -4.26, "r²SCAN": -4.37, "PBEsol": -3.87, "PBEsol on the mesh": -3.14}, "principal_values_in_HSE06_MHz": [-25.1, -12.1, -11.6], "axis_of_b_in_HSE06": "0.54 -0.59 0.60"}, {"nucleus": "²⁹Si", "count": 1, "place_Å": "3.37 0.46 2.68", "from_the_nearest_atom_with_the_most_spin_Å": 6.14, "neighbours": "4 Si at 2.33 to 2.36 Å", "spin_on_each_atom": {"HSE06": 0.031, "DD-PBE0": 0.032, "r²SCAN": 0.03, "PBEsol": 0.032, "PBEsol on the mesh": 0.025}, "spin_in_its_sphere_in_HSE06": {"s": 0.001, "p": 0.011, "d": 0.002}, "isotropic_a_MHz": {"HSE06": -7.92, "DD-PBE0": -7.11, "r²SCAN": -11.1, "PBEsol": -6.89, "PBEsol on the mesh": -9.39}, "axial_b_MHz": {"HSE06": -3.94, "DD-PBE0": -3.97, "r²SCAN": -3.93, "PBEsol": -3.86, "PBEsol on the mesh": -2.77}, "principal_values_in_HSE06_MHz": [-15.8, -4.29, -3.67], "axis_of_b_in_HSE06": "0.60 -0.44 0.67"}], "agreement_between_methods": {"about": "Each is against HSE06. The overlap is 1 − Σ|s − s′|/Σ(|s| + |s′|) over all atoms, and is 1 where their spins are the same. The counts and the mean are over the shells above that have a principal value of 5 MHz or more in HSE06, and the mean is of the changes' sizes, in the principal value whose axis lies nearest to that of HSE06's largest.", "DD-PBE0": {"overlap_of_the_atoms'_spins": 0.94, "shells_with_the_same_sign_of_a": "8 of 8", "same_strongest_shell": true, "mean_change_in_the_largest_principal_value_percent": 11}, "r²SCAN": {"overlap_of_the_atoms'_spins": 0.94, "shells_with_the_same_sign_of_a": "8 of 8", "same_strongest_shell": true, "mean_change_in_the_largest_principal_value_percent": 8}, "PBEsol": {"overlap_of_the_atoms'_spins": 0.85, "shells_with_the_same_sign_of_a": "8 of 8", "same_strongest_shell": true, "mean_change_in_the_largest_principal_value_percent": 23}}, "host_crystal": {"space_group": "Fd-3m", "primitive_cell_Å": ["0.0000 2.7221 -2.7221", "-2.7221 -2.7221 0.0000", "0.0000 2.7221 2.7221"], "supercell_matrix": [[-3, -6, -3], [-3, 0, 3], [-3, 0, -3]], "nearest_image_Å": 16.3}, "run_times": ["a rough start in PBEsol or PBEsol+U, an HSE06 relaxation, and the couplings in HSE06 and then in the three other methods, and in PBEsol on a mesh, in VASP (217 atoms): 9,403 s on 32 vCPUs (AMD EPYC)."]}